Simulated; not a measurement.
{"formula": "Sr2CuO2ICl", "space_group": "I4mm", "property": "band gap", "method": {"name": "HSE06, without phonons or spin–orbit coupling, but for the values that name the coupling", "program": "dft", "known_error": "In our tests on nine magnetic oxides of copper, HSE06's gap was always wider than the measured one, by 1.4 eV on average."}, "notes": ["Whether the gap is direct is judged in the zone of the magnetic cell, which is twice as large as the crystal's primitive cell and folds its bands.", "Excitations within a partly filled d shell can absorb light far below this gap.", "That is with the moments along c, and is only an estimate, since a magnet's band edges may be other states in the two methods.", "The remaining notes are on the crystal's structure and ground state.", "r²SCAN+rVV10 can choose the wrong magnetic order, or give one to a crystal that really has none."], "structure": {"cell": {"a": 3.978, "c": 17.81}, "sites": [["Sr", "2a", 0, 0, 0], ["Sr", "2a", 0, 0, 0.1869], ["Cu", "2a", 0, 0, 0.5909], ["O", "4b", 0, 0.5, 0.0906], ["I", "2a", 0, 0, 0.3984], ["Cl", "2a", 0, 0, 0.7479]], "relaxed_in": "r²SCAN+rVV10", "starting_structure": "a calculated one from the Open Quantum Materials Database"}, "values": {"band_gap_eV": 2.68, "gap_type": "direct", "least_direct_gap_eV": 2.68, "band_gap_with_spin_orbit_eV": 2.68, "sizes_of_the_largest_moments_within_atomic_spheres_μB": {"Cu": 0.67}}, "ground_state": {"method": "r²SCAN+rVV10", "program": "dft", "energy_above_hull_meV_per_atom": 9, "band_gap_eV": 0.57, "band_gap_with_spin_orbit_eV": 0.57, "magnetic_order": "antiferromagnetic"}, "notes_on_the_results": {"notes": ["Spin–orbit coupling doesn't change the gap in r²SCAN+rVV10 on this structure, and so is taken not to change HSE06's."]}, "run_times": {"this_property": ["HSE06 single point with band energies (14 atoms, 24 k-points, bands at 4 k-points, spin-polarised): 37 s on 16 vCPUs (AMD EPYC)."]}}